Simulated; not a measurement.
{"formula": "La3Zn2Ga", "space_group": "P4/mmm", "property": "plasma frequency and Fermi velocity", "method": {"name": "r²SCAN", "program": "The DFT code and BoltzTraP2 26.3.1", "known_error": "In our tests on 28 metals, its plasma frequencies missed the measured ones by 13% in the median and were mostly too high, most of all in the magnets Fe and FeSn, at 1.7 and 2.6 times the measured."}, "notes": ["BoltzTraP2 interpolated the bands from 140 irreducible k-points. The sums over the Fermi surface are at 300 K, without spin–orbit coupling. The plasma frequency is Drude's, unscreened. All electrons are taken to have one mean free path λ, which isn't calculated. Correlations that make electrons heavier are left out.", "These are the figures of the magnetic order that is given, and can change much with that order."], "caution": "The crystal's structure or ground state is in some doubt; see the notes after the results.", "structure": {"cell": {"a": 3.737, "c": 11.428}, "sites": [["La", "1a", 0, 0, 0], ["La", "2g", 0, 0, 0.334], ["Zn", "2h", 0.5, 0.5, 0.1632], ["Ga", "1d", 0.5, 0.5, 0.5]], "relaxed_in": "r²SCAN", "starting_structure": "a calculated one from the Alexandria database"}, "values": {"plasma_frequency_eV": 3.84, "rms_fermi_velocity_1e5_m_per_s": 3.91, "resistivity_times_mean_free_path_1e-16_ohm_m2": 15.3, "lowest_plasma_frequency_eV": 3.82, "highest_plasma_frequency_eV": 3.89, "resistivity_times_mean_free_path_along_best_axis_1e-16_ohm_m2": 14.7, "resistivity_times_mean_free_path_along_worst_axis_1e-16_ohm_m2": 16.8, "spin_polarisation_of_current_percent": -6}, "ground_state": {"method": "r²SCAN", "program": "dft", "energy_above_hull_meV_per_atom": 32, "magnetic_order": "ferromagnetic", "kind_of_order_is_decided_in_this_method": false}, "notes_on_the_results": {"notes": ["The plasma frequency is 3.82 eV in the ab plane and 3.89 along c, with a root mean square of 3.84.", "The resistivity times λ is 14.7 × 10⁻¹⁶ Ω m² in the ab plane and 16.8 along c, with a harmonic mean of 15.3.", "The mean plasma frequency is 2.64 eV for the majority spin and 2.80 eV for the minority spin, which add in squares. In these sums the two spins have 0.58 and 0.41 states per eV and atom, with root-mean-square velocities of 3.50 and 4.43 × 10⁵ m/s. With one relaxation time, the current's spin polarisation is 6%, in favour of the minority spin.", "The remaining notes are on the crystal's structure and ground state.", "The magnetic order is undecided, since a rougher run with opposed spins, which are slight within the atomic spheres, ended near or below parallel spins and wasn't followed up. DFT often gives a metal weak moments that the real one lacks, so this one's may not be real."]}, "run_times": {"this_property": ["r²SCAN single point with band energies, 3 runs (6 atoms, 588 k-points, spin-polarised): from 10 s (bands at 140 k-points) to 28 s (bands at 320 k-points) on 16 vCPUs (AMD EPYC), summing to 50 s.", "BoltzTraP2, band interpolation and Boltzmann transport, 2 runs (6 atoms): 9 s (14 bands, 60 irreducible k-points) and 9 s (15 bands, 140 irreducible k-points) on 4 vCPUs (AMD EPYC).", "Together these used 15 vCPU-minutes."]}}